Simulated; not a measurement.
{"formula": "AuGa", "space_group": "Pnma", "property": "Seebeck coefficient against doping and temperature", "of": {"carriers": "electrons"}, "method": {"name": "Boltzmann equation at a constant relaxation time, on r²SCAN's bands with spin–orbit coupling", "program": "The DFT code and BoltzTraP2 26.3.1", "known_error": "In our tests on six undoped semimetals at 300 K, it had the wrong sign in four, and missed the measured coefficients by 9 to 177 μV/K. In later tests with the DFT code on ScAs and WSi₂, whose bands overlap by over 1 eV, it had the right signs, and missed their small coefficients by up to 7 μV/K. Our only test on a doped crystal whose bands overlap by over 0.1 eV in r²SCAN was Cu₃SbSe₄, which is really a semiconductor, and there it missed measured coefficients by up to 340 μV/K."}, "notes": ["Each mass is that of one parabolic band with as many electrons and the same conductivity or Seebeck coefficient. Those are of the electrons alone, and count the undoped crystal's own among them.", "The values without an axis are for grains of all orientations side by side.", "While one sign of carrier conducts, the coefficient depends on how the relaxation time changes with energy, and not on its length. The second set of values has scattering in proportion to the density of states, which in doped crystals missed measurements by more, nearly always falling short, and sometimes had the wrong sign. Among undoped semimetals it had the measured sign in CoSi, NbP, NbAs, TaAs and ScAs, but on r²SCAN's bands not in Fe₂VAl.", "Doping only moves the Fermi level in the static crystal's bands, which is crude at 10²¹ per cm³. Phonon drag and polarons are left out, and whether the crystal can be so doped or so heated isn't calculated."], "caution": "Some of these results are doubtful; see the notes after them.", "values": {"seebeck_coefficient_microvolt_per_K": null}, "structure": {"cell": {"a": 6.117, "b": 3.659, "c": 6.343}, "sites": [["Au", "4c", 0.0047, 0.25, 0.1883], ["Ga", "4c", 0.1788, 0.25, 0.5761]], "relaxed_in": "r²SCAN", "starting_structure": "a measured one from the Crystallography Open Database"}, "ground_state": {"method": "r²SCAN", "program": "dft", "energy_above_hull_meV_per_atom": 0, "magnetic_order": "none"}, "notes_on_the_results": {"notes": ["The interpolation misses further points by about 25 meV and puts a band edge 45 meV beyond every calculated level, which is more than our check allows. So the figures are only a guide, and aren't counted as this crystal's values.", "The undoped crystal's own electrons and holes change the coefficient by 10 μV/K or more up to 10²¹ per cm³ at 300 K, up to 10²¹ at 600 K and up to 10²¹ at 900 K, and the second set's often at heavier doping and lower temperature too. Those values hang on the overlap, and on giving electrons and holes the same relaxation time. r²SCAN can close a real gap.", "The bands have an overlap of 2.61 eV, against an overlap of 2.60 eV without spin–orbit coupling. A narrow gap or an overlap can change much with the method, and these results with it.", "Within 0.3 eV of their bottom, the conduction bands have minima at a point near k = (0, 0.46, 0) (2 valleys). Here k is in the reciprocal axes of the conventional cell. Valleys with a barrier of under 15 meV between them count as one.", "BoltzTraP2 interpolated the bands from 814 k-points that symmetry leaves distinct, and misses further points in and around the overlap by about 25 meV.", "If the real crystal has a gap, even HSE06 may leave it too narrow or closed, since the structure was relaxed without one, which can move the bonds that set it.", "The undoped values hang on the overlap, and the coefficient above all on the assumption that electrons and holes have the same relaxation time. At 300, 600 and 900 K the two sets disagree even in its sign, so the bands alone don't settle it.", "The highest power factor is sought among the dopings of 10¹⁷ to 10²¹ per cm³ that give the coefficient the carriers' own sign, and leave the Fermi level within 0.5 eV of the overlap. At 600 and 900 K it is still rising at one of those limits. At 300, 600 and 900 K its coefficient is under 100 μV/K in size, so the carriers' own conduction of heat would leave a poor thermoelectric.", "The remaining notes are on the crystal's structure and ground state.", "Its cell's b ends 7% longer than in the measured structure from which it began, which is beyond the usual error."]}, "run_times": {"this_property": ["r²SCAN+SOC single point with band energies, 4 runs (8 atoms, 360 k-points): from 23 s (bands at 60 k-points) to 54 s (bands at 255 k-points) on 16 vCPUs (AMD EPYC), summing to 2.8 min.", "BoltzTraP2, band interpolation and Boltzmann transport (8 atoms, 10 bands, 814 irreducible k-points): 27 s on 4 vCPUs (Intel Xeon).", "BoltzTraP2, band interpolation and search for valleys (8 atoms, 10 bands, 814 irreducible k-points): 20 s on 4 vCPUs (Intel Xeon).", "Together these used 48 vCPU-minutes."]}}